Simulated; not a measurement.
{"formula": "LaCoC2", "space_group": "Cc", "property": "shifts of the vibrations at Γ with pressure", "method": {"name": "harmonic modes at Γ, from force constants by perturbation theory in r²SCAN, in cells with 2% less and more volume, with the shape and atoms relaxed", "program": "The DFT code, with our own scripts for the modes and their slopes", "known_error": "In our only test on a metal, Sb, the slope was nearly twice the measured one, while in 14 insulators without moments, half of 62 measured slopes, all under 10 cm⁻¹ per GPa, were met within 0.4."}, "notes": ["A Grüneisen parameter is −d ln ν/d ln V, and a slope is that times the frequency over the bulk modulus, both at zero pressure and 0 K.", "In our tests, two codes' Grüneisen parameters differed by up to 0.15 for lines above 170 cm⁻¹, and mostly by up to 0.4 for those from 90 to 150, and none under 90 was compared. For a line near 90 cm⁻¹ that pressure softens fast, they were −5.9 and −4.4.", "In our tests on 20 non-magnetic metals in r²SCAN, 1.5 times the k-points along each axis changed the highest line's Grüneisen parameter by 3% or less in 18, and by 10 and 14% in the other two.", "The cell's angles change too, so the axes' changes needn't add up to the volume's.", "The k-points can move a metal's low modes far: in our tests a denser mesh raised one by half in one metal, and made a large imaginary one real in another."], "caution": "Some of these results are doubtful; see the notes after them.", "structure": {"cell": {"a": 5.464, "b": 5.465, "c": 7.403, "beta": 102.31}, "sites": [["La", "4a", 0, 0.075, 0], ["Co", "4a", 0.0582, 0.4271, 0.6934], ["C", "4a", 0.332, 0.1773, 0.7717], ["C", "4a", 0.4836, 0.0765, 0.9238]], "relaxed_in": "r²SCAN", "starting_structure": "a calculated one from the Materials Project"}, "values": {"highest_mode_slope_cm-1_per_GPa": 3.2, "highest_mode_gruneisen_parameter": 0.37, "least_gruneisen_parameter_of_modes_from_50_cm-1": 0.37, "modes": [{"frequency_cm-1": 103, "symmetry": "A″", "allowed_in": "Raman and infrared", "gruneisen_parameter": 2.0, "slope_cm-1_per_GPa": 1.3, "kinetic_energy_and_motion": "La 98%"}, {"frequency_cm-1": 104, "symmetry": "A′", "allowed_in": "Raman and infrared", "gruneisen_parameter": 2.0, "slope_cm-1_per_GPa": 1.3, "kinetic_energy_and_motion": "La 97%"}, {"frequency_cm-1": 150, "symmetry": "A″", "allowed_in": "Raman and infrared", "gruneisen_parameter": 1.7, "slope_cm-1_per_GPa": 1.6, "kinetic_energy_and_motion": "Co 65%, La 23%"}, {"frequency_cm-1": 155, "symmetry": "A′", "allowed_in": "Raman and infrared", "gruneisen_parameter": 1.5, "slope_cm-1_per_GPa": 1.4, "kinetic_energy_and_motion": "Co 68%, La 20%"}, {"frequency_cm-1": 158, "symmetry": "A″", "allowed_in": "Raman and infrared", "gruneisen_parameter": 1.2, "slope_cm-1_per_GPa": 1.3, "kinetic_energy_and_motion": "La 96%"}, {"frequency_cm-1": 165, "symmetry": "A′", "allowed_in": "Raman and infrared", "gruneisen_parameter": 1.6, "slope_cm-1_per_GPa": 1.7, "kinetic_energy_and_motion": "Co 53%, La 38%"}, {"frequency_cm-1": 173, "symmetry": "A″", "allowed_in": "Raman and infrared", "gruneisen_parameter": 1.13, "slope_cm-1_per_GPa": 1.2, "kinetic_energy_and_motion": "Co 83%, La 15%"}, {"frequency_cm-1": 174, "symmetry": "A′", "allowed_in": "Raman and infrared", "gruneisen_parameter": 1.19, "slope_cm-1_per_GPa": 1.3, "kinetic_energy_and_motion": "Co 81%, La 16%"}, {"frequency_cm-1": 269, "symmetry": "A″", "allowed_in": "Raman and infrared", "gruneisen_parameter": 1.62, "slope_cm-1_per_GPa": 2.8, "kinetic_energy_and_motion": "Co 98%"}, {"frequency_cm-1": 384, "symmetry": "A′", "allowed_in": "Raman and infrared", "gruneisen_parameter": 1.14, "slope_cm-1_per_GPa": 2.8, "kinetic_energy_and_motion": "C 94%; shifts C₂ groups"}, {"frequency_cm-1": 392, "symmetry": "A″", "allowed_in": "Raman and infrared", "gruneisen_parameter": 1.14, "slope_cm-1_per_GPa": 2.9, "kinetic_energy_and_motion": "C 95%; shifts C₂ groups"}, {"frequency_cm-1": 454, "symmetry": "A′", "allowed_in": "Raman and infrared", "gruneisen_parameter": 1.79, "slope_cm-1_per_GPa": 5.2, "kinetic_energy_and_motion": "C 87%; shifts C₂ groups"}, {"frequency_cm-1": 467, "symmetry": "A″", "allowed_in": "Raman and infrared", "gruneisen_parameter": 2.18, "slope_cm-1_per_GPa": 6.5, "kinetic_energy_and_motion": "C 83%, Co 16%; shifts C₂ groups"}, {"frequency_cm-1": 481, "symmetry": "A′", "allowed_in": "Raman and infrared", "gruneisen_parameter": 1.97, "slope_cm-1_per_GPa": 6.1, "kinetic_energy_and_motion": "C 82%, Co 18%; shifts C₂ groups"}, {"frequency_cm-1": 485, "symmetry": "A″", "allowed_in": "Raman and infrared", "gruneisen_parameter": 0.75, "slope_cm-1_per_GPa": 2.3, "kinetic_energy_and_motion": "C 97%; turns C₂ groups"}, {"frequency_cm-1": 505, "symmetry": "A′", "allowed_in": "Raman and infrared", "gruneisen_parameter": 1.15, "slope_cm-1_per_GPa": 3.7, "kinetic_energy_and_motion": "C 91%; turns C₂ groups"}, {"frequency_cm-1": 517, "symmetry": "A″", "allowed_in": "Raman and infrared", "gruneisen_parameter": 1.1, "slope_cm-1_per_GPa": 3.6, "kinetic_energy_and_motion": "C 99%; shifts C₂ groups"}, {"frequency_cm-1": 560, "symmetry": "A′", "allowed_in": "Raman and infrared", "gruneisen_parameter": 1.12, "slope_cm-1_per_GPa": 4.0, "kinetic_energy_and_motion": "C 98%; turns C₂ groups"}, {"frequency_cm-1": 565, "symmetry": "A″", "allowed_in": "Raman and infrared", "gruneisen_parameter": 1.67, "slope_cm-1_per_GPa": 6.0, "kinetic_energy_and_motion": "C 99%; turns C₂ groups"}, {"frequency_cm-1": 1314, "symmetry": "A″", "allowed_in": "Raman and infrared", "gruneisen_parameter": 0.4, "slope_cm-1_per_GPa": 3.3, "kinetic_energy_and_motion": "C 100%; stretches C–C"}, {"frequency_cm-1": 1347, "symmetry": "A′", "allowed_in": "Raman and infrared", "gruneisen_parameter": 0.37, "slope_cm-1_per_GPa": 3.2, "kinetic_energy_and_motion": "C 100%; stretches C–C"}], "bulk_modulus_GPa": 156, "percent_change_of_axes_for_1_percent_of_volume": {"a": 0.36, "b": 0.37, "c": 0.27}}, "ground_state": {"method": "r²SCAN", "program": "dft", "energy_above_hull_meV_per_atom": 0, "magnetic_order": "none"}, "notes_on_the_results": {"notes": ["If it's really a metal, free electrons largely hide the infrared lines.", "A separate calculation of its harmonic spectrum, by frozen waves, found no imaginary mode at its own wavevectors.", "The remaining notes are on the crystal's structure and ground state.", "The ground state's bands, in r²SCAN, touch or overlap only slightly, and that functional can close a real gap."]}, "run_times": {"this_property": ["r²SCAN relaxation in a fixed cell, 7 runs (8 atoms, 845 k-points): from 15 s (2 steps) to 41 s (4 steps) on 16 vCPUs, summing to 3.1 min.", "r²SCAN DFPT Γ-point phonons with their ground state, 3 runs (8 atoms, 845 k-points): 18 to 20 min each on 16 vCPUs (AMD EPYC), summing to 57 min.", "Together these used 16 vCPU-hours."]}}